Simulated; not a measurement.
{"formula": "YPtAuZn", "space_group": "R3m", "property": "electric field gradients and quadrupole couplings", "method": {"name": "r²SCAN", "program": "dft", "known_error": "These runs use's own PAW data, which differ from the ground state's."}, "notes": ["The gradients are for atoms at rest. Vzz is the tensor's principal value of largest size. A coupling is the size of eQVzz/h, for the isotope's tabulated quadrupole moment Q (Stone, IAEA, INDC(NDS)-0833, 2021).", "Spin–orbit coupling is left out, which can move the gradients at and beside Pt and Au. In our tests it moved some heavy elements' by next to nothing, and Bi's in Bi₂Se₃ by over half.", "We haven't compared a gradient at Pt with measurement, so the known error doesn't cover it."], "caution": "Some of these results are doubtful; see the notes after them.", "structure": {"cell": {"a": 4.436, "c": 13.709}, "sites": [["Y", "3a", 0, 0, 0], ["Pt", "3a", 0, 0, 0.2159], ["Au", "3a", 0, 0, 0.7822], ["Zn", "3a", 0, 0, 0.5219]], "relaxed_in": "r²SCAN", "starting_structure": "a calculated one from the Alexandria database"}, "values": {"sites": {"Y": {"Vzz_1e21_V_per_m2": -4.43, "asymmetry": 0.0}, "Pt": {"Vzz_1e21_V_per_m2": 20.2, "asymmetry": 0.0}, "Au": {"Vzz_1e21_V_per_m2": 17.2, "asymmetry": 0.0, "Vzz_axis": "along c (towards a neighbouring Y)", "isotope": "197Au", "quadrupole_coupling_size_MHz": 228, "highest_NQR_line_MHz": 114}, "Zn": {"Vzz_1e21_V_per_m2": 7.7, "asymmetry": 0.0, "isotope": "67Zn", "quadrupole_coupling_size_MHz": 22.7, "highest_NQR_line_MHz": 6.82}}}, "ground_state": {"method": "r²SCAN", "program": "dft", "energy_above_hull_meV_per_atom": 71, "magnetic_order": "none"}, "notes_on_the_results": {"notes": ["By Löwdin's projections in the DFT code, Au's d orbitals hold 9.67 electrons, and dxy + dx²−y² − (dxz + dyz)/2 − dz² is 0.00, with z along the axis of Vzz. These counts move charge from anions to cations, so they compare only between sites with like neighbours, and to about 0.03 electron. A positive imbalance makes Vzz more positive, but uneven p orbitals, which aren't counted, often outweigh it.", "The gradient at Pt is what is left of large parts that cancel.", "The gradient at Au is less sure than the known error says. Those of linear gold(I) were 11 to 38% too small, and those of square-planar gold(III) up to 1.9 mm/s off, most of all where the measured one is near zero.", "At Y, Pt and Zn, a coarser mesh of k-points may change the gradient by up to a quarter, or by 0.04 × 10²¹ V/m² where it is small."]}, "run_times": {"this_property": ["r²SCAN single point with electric field gradients (4 atoms, 12,500 k-points): 2.1 min on 4 vCPUs (Intel Xeon).", "r²SCAN single point with electric field gradients on a coarser k-mesh as a check (4 atoms, 5,400 k-points): 43 s on 4 vCPUs (Intel Xeon).", "r²SCAN single point (4 atoms, 2,700 k-points): 42 s on 4 vCPUs (AMD EPYC).", "Together these used 14 vCPU-minutes."]}}